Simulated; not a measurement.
{"formula": "CuTiF6", "space_group": "P-1", "property": "magnetic ground state among collinear orders", "method": {"name": "r²SCAN+U (U = 3 eV on Cu and 1.4 eV on Ti)", "program": "dft", "known_error": "It can choose the wrong order, or give one to a crystal that really has none, and on three antiferromagnets of divalent Cu in our tests, r²SCAN with a U made the strongest coupling 1.3 to 1.9 times the measured one. Its competing phases and elements may have used any of our builds. Put on one zero, their energies agreed within 0.13 meV per atom in nine of ten, but about one magnetic run in fifty ended in another state."}, "notes": ["The moments are spins alone, and a site's is that within a sphere whose radius is about 0.4 of its atom's shortest bond.", "A label such as F1 counts that element's sites, in the structure's order.", "In our tests on five chlorides and bromides, the gap in r²SCAN with a U was up to 1.5 eV too narrow. We have tested no fluoride, whose gap may be several eV too narrow.", "With a U, an order of the d orbitals can distort a crystal far more than it really does."], "caution": "Some of these results are doubtful; see the notes after them.", "values": {"magnetic_order": "antiferromagnetic", "kind_of_order_is_decided_in_this_method": true, "net_moment_μB_per_formula_unit": 0.0, "site_moments_μB": {"Cu": [0.84, -0.84], "F1": [0.04, -0.04]}, "list_of_orders": [{"order": "the ground state's order (spins opposed in all of the Cu–Cu pairs at 5.04 Å, all at 5.10 Å, none at 5.14 Å and none at 5.32 Å)", "energy_meV_per_magnetic_atom": -0.8}, {"order": "spins opposed in none of the Cu–Cu pairs at 5.04 Å, all at 5.10 Å, all at 5.14 Å and none at 5.32 Å", "energy_meV_per_magnetic_atom": -0.8}, {"order": "spins opposed in all of the Cu–Cu pairs at 5.04 Å, none at 5.10 Å, all at 5.14 Å and all at 5.32 Å", "energy_meV_per_magnetic_atom": -0.7}, {"order": "spins opposed in none of the Cu–Cu pairs at 5.04 Å, none at 5.10 Å, none at 5.14 Å and all at 5.32 Å", "energy_meV_per_magnetic_atom": -0.7}, {"order": "parallel spins", "energy_meV_per_magnetic_atom": 0}]}, "structure": {"cell": {"a": 5.038, "b": 5.095, "c": 5.32, "alpha": 91.82, "beta": 116.54, "gamma": 119.06}, "sites": [["Cu", "1a", 0, 0, 0], ["Ti", "1g", 0, 0.5, 0.5], ["F", "2i", 0.1103, 0.8608, 0.7486], ["F", "2i", 0.1202, 0.7372, 0.2644], ["F", "2i", 0.4716, 0.6214, 0.7373]], "relaxed_in": "r²SCAN+U (U = 3 eV on Cu and 1.4 eV on Ti)", "starting_structure": "a calculated one from the Open Quantum Materials Database"}, "ground_state": {"method": "r²SCAN+U", "program": "dft", "energy_above_hull_meV_per_atom": 0}, "notes_on_the_results": {"notes": ["By their coarse meshes of k-points, the list's energies can be several meV off.", "The lowest orders that were compared lie within 1 meV per magnetic atom of each other, so in this method the crystal would order only below about 10 K, if at all, unless other pairs of spins couple more strongly.", "The crystal's relaxation began in space group R-3 with 8 atoms in the primitive cell, and didn't keep that symmetry.", "Spins are opposed in all of the Cu–Cu pairs at 5.04 Å and in all at 5.10 Å. The spins form alternating (1 −1 0) layers, 4.2 Å apart.", "This is the lowest state found from 13 collinear starts. The list's distances and energies, per Cu, are from rougher runs with fewer k-points, on the structure relaxed from parallel spins. With the full k-points, and relaxed only where that promised a gain, this state lies 0.8 meV per Cu below parallel spins. Relaxing this order promised next to no gain, so its structure is the one to which the parallel start relaxed. The list leaves out further states, from −0.2 up.", "The electrons with a U may settle in several states, and this is the lowest that a search found in this cell. The orbitals with a U have less symmetry than the starting structure, and the atoms were free to follow. A run that starts from free atoms' orbitals, with high parallel spins, ends instead in a metal. That lies 70 meV per atom above the lowest state that a search of the orbitals finds, with both on a starting guess that a learned potential had relaxed and DFT hadn't."]}}